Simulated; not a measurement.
{"formula": "Sc7Cl12", "space_group": "R3", "property": "altermagnetism and spin splitting", "method": {"name": "r²SCAN", "program": "dft", "known_error": "Its classing of a given order agreed with a second analysis for all 137 antiferromagnets in our tests, so it is as sure as the calculated order and structure."}, "notes": ["The remaining notes are on the crystal's structure and ground state.", "r²SCAN can choose the wrong magnetic order, or give one to a crystal that really has none."], "caution": "The crystal's structure or ground state is in some doubt; see the notes after the results.", "structure": {"cell": {"a": 13.04, "c": 8.891}, "sites": [["Sc", "3a", 0, 0, 0], ["Sc", "9b", 0.0429, 0.8837, 0.3288], ["Sc", "9b", 0.1636, 0.0444, 0.6254], ["Cl", "9b", 0.0234, 0.439, 0.139], ["Cl", "9b", 0.0482, 0.875, 0.8163], ["Cl", "9b", 0.1032, 0.7466, 0.1521], ["Cl", "9b", 0.1861, 0.0519, 0.1449]], "relaxed_in": "r²SCAN", "starting_structure": "a calculated one from the Materials Project"}, "values": {"is_altermagnet": false, "largest_spin_moment_within_a_sphere_μB": 0.52}, "ground_state": {"method": "r²SCAN", "program": "dft", "energy_above_hull_meV_per_atom": 22, "magnetic_order": "antiferromagnetic"}, "notes_on_the_results": {"notes": ["In the calculated order, spins are parallel out to 3.31 Å, and opposed in all of the Sc1–Sc2 pairs at 3.47 Å and in none of the Sc1–Sc3 pairs at 3.84 Å. An element's sites are numbered as they come in the structure. The real crystal's pattern can be another.", "It isn't an altermagnet, since a translation takes one spin's atoms to the other's, which makes the two spins' bands the same at every k-point. None of the orders that were searched is one.", "The remaining notes are on the crystal's structure and ground state.", "The crystal's relaxation began in space group R-3 with 19 atoms in the primitive cell, and didn't keep that symmetry.", "Without a U, the gap in r²SCAN of a compound with moments on an open d shell can be several times too narrow."]}}